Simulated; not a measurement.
{"formula": "ThFeAsN", "space_group": "P4/nmm", "property": "lattice thermal conductivity", "of": {"temperature_K": 600}, "method": {"name": "the phonons' Boltzmann equation with three-phonon, four-phonon and isotope scattering but none by spins, and wave-like tunnelling between branches, on forces from r²SCAN", "program": "The DFT code, phono3py 4.13 and FourPhonon 1.3, with our own scripts for the force constants", "known_error": "In our test of r²SCAN near 300 K on 44 crystals that are bonded in three dimensions, it lay typically 13% above single crystals' measured values and 50% above polycrystals', and one in ten was off by a factor of 2. None of those was a metal or a magnet, or held hydrogen."}, "notes": ["The crystal is taken as perfectly ordered, and any mixing of its elements on one kind of site, as in a solid solution, would usually lower the conductivity, and greatly if their masses differ widely.", "The conductivity is a mean over directions, for the perfect lattice as it is at 0 K, whether or not that survives to this temperature.", "The force constants were fitted to the forces in 48 randomly displaced supercells, with Born charges found by perturbation theory with PBEsol+U, on the crystal as relaxed in that, with a U of 3.5 eV on Fe.", "The strongest bonds set the cubic forces' share, which says little of a loosely held atom.", "The carriers' medians are weighted by the heat that each mode carries, and that of the free path needn't be the product of the other two. These medians follow whichever modes still carry the heat, so more scattering can raise them.", "The carriers' speed along a direction is only its part that way, and the figures that name no direction are of the mean.", "Branches are counted from the lowest at each wavevector.", "The phonons' mesh has 1,183 wavevectors, and a listed mode's share of the heat is that of all its equivalent wavevectors together. The modes nearest Γ also stand for the longer waves that the mesh misses, so their shares, and those of the lowest frequencies, depend on the mesh. The four-phonon rates are sampled at random, so the lifetime and share of a mode that is scattered mostly that way can be far off.", "Tunnelling between branches is in the conductivity, and is left out of the shares of the heat and of the medians.", "The grains' walls are taken to scatter every phonon. The values by axis within one grain include tunnelling.", "The heat capacity and the diffusivity too are the vibrations' alone.", "Wavevectors q are in the reciprocal axes of the conventional cell.", "The vibrations are calculated without spin–orbit coupling, which can shift them with such heavy atoms.", "The remaining notes are on the crystal's structure and ground state.", "In square sheets of Fe in tetrahedra, r²SCAN gives moments that are too large, and often a gap. Real crystals with such sheets are mostly metals, with smaller moments or, as in FeSe and LiFeAs, no magnetic order.", "r²SCAN can choose the wrong magnetic order, or give one to a crystal that really has none."], "caution": "Some of these results are doubtful; see the notes after them.", "values": {"conductivity_W_per_m_K": 6.7, "conductivity_by_axis_W_per_m_K": {"a": 9.0, "b": 9.0, "c": 1.9}, "isotopically_pure_conductivity_W_per_m_K": 6.7, "conductivity_in_100_nm_grains_W_per_m_K": 4.8, "conductivity_by_axis_within_one_100_nm_grain_W_per_m_K": {"a": 6.8, "b": 6.8, "c": 0.96}, "frequency_below_which_heat_is_carried_in_100_nm_grains_cm-1": {"50%": 80, "90%": 445}, "percent_of_heat_by_the_lowest_three_branches_in_100_nm_grains": 51, "lattice_thermal_diffusivity_mm2_per_s": 3.0, "isochoric_heat_capacity_MJ_per_m3_K": 2.2, "heat_carriers": {"median_free_path_nm": 20, "median_speed_km_per_s": 2.2, "median_lifetime_ps": 11, "percent_of_heat_capacity_that_carries_half_the_heat": 3.4}, "heat_carriers_along_the_best_direction": {"median_speed_km_per_s": 1.8, "median_lifetime_ps": 9.7, "percent_of_heat_capacity_that_carries_half_the_heat": 2.8}, "heat_carriers_along_the_worst_direction": {"median_speed_km_per_s": 1.7, "median_lifetime_ps": 48, "percent_of_heat_capacity_that_carries_half_the_heat": 0.12}, "frequency_below_which_heat_is_carried_cm-1": {"50%": 64, "90%": 414}, "percent_of_heat_by_frequency_cm-1": {"0 to 50": 39, "50 to 100": 31, "100 to 150": 9, "150 to 200": 3, "200 to 250": 1, "250 to 300": 0, "300 to 350": 0, "350 to 400": 4, "400 to 450": 5, "450 to 500": 2, "over 500": 4}, "percent_of_heat_by_branch": {"1": 21, "2": 22, "3": 21, "4": 3, "5": 3, "6": 1, "7 to 24": 30}, "modes_that_carry_the_most_heat": [{"branch": 3, "at": "q = (1/13, 0, 0)", "equivalent_wavevectors": 4, "frequency_cm-1": 29, "speed_km_per_s": 4.5, "lifetime_ps": 84, "percent_of_heat": 5.0}, {"branch": 3, "at": "q = (1/13, 0, 1/7)", "equivalent_wavevectors": 8, "frequency_cm-1": 34, "speed_km_per_s": 4.0, "lifetime_ps": 38, "percent_of_heat": 2.9}, {"branch": 3, "at": "q = (0, 0, 1/7)", "equivalent_wavevectors": 2, "frequency_cm-1": 19, "speed_km_per_s": 3.4, "lifetime_ps": 160, "percent_of_heat": 2.1}, {"branch": 2, "at": "q = (1/13, 0, 0)", "equivalent_wavevectors": 4, "frequency_cm-1": 20, "speed_km_per_s": 3.1, "lifetime_ps": 59, "percent_of_heat": 1.7}, {"branch": 2, "at": "q = (1/13, 0, 1/7)", "equivalent_wavevectors": 8, "frequency_cm-1": 22, "speed_km_per_s": 2.9, "lifetime_ps": 37, "percent_of_heat": 1.5}, {"branch": 3, "at": "q = (1/13, 1/13, 1/7)", "equivalent_wavevectors": 8, "frequency_cm-1": 45, "speed_km_per_s": 4.1, "lifetime_ps": 22, "percent_of_heat": 1.5}, {"branch": 2, "at": "q = (1/13, 1/13, 0)", "equivalent_wavevectors": 4, "frequency_cm-1": 25, "speed_km_per_s": 2.7, "lifetime_ps": 85, "percent_of_heat": 1.5}, {"branch": 1, "at": "q = (1/13, 0, 1/7)", "equivalent_wavevectors": 8, "frequency_cm-1": 18, "speed_km_per_s": 2.1, "lifetime_ps": 68, "percent_of_heat": 1.4}], "heat_capacity_weighted_anharmonic_linewidth_percent_of_frequency": 2.2, "cubic_forces_at_classical_thermal_displacements_percent_of_harmonic": 21, "four_phonon_percent_of_heat_carrying_phonons_scattering": 20, "tunnelling_percent_of_conductivity": 2}, "structure": {"origin_choice": 2, "cell": {"a": 4.059, "c": 8.803}, "sites": [["Th", "2c", 0.25, 0.25, 0.3683], ["Fe", "2a", 0.75, 0.25, 0], ["As", "2c", 0.25, 0.25, 0.8445], ["N", "2b", 0.75, 0.25, 0.5]], "relaxed_in": "r²SCAN", "starting_structure": "a calculated one from the Open Quantum Materials Database"}, "ground_state": {"method": "r²SCAN", "program": "dft", "energy_above_hull_meV_per_atom": 0, "magnetic_order": "antiferromagnetic"}, "notes_on_the_results": {"notes": ["The forces are those of the antiferromagnetic state that was calculated, at 0 K. Its spins then have less symmetry than the crystal, so the fit averages the force constants over their domains, and misses the harmonic forces by 7.5%. Heat that the spins carry is left out, and so is their scattering of phonons. That scattering would lower the lattice's part, above all where the spins are disordered. In our test at 300 K, MnF₂, MnO and MnTe, and NiO and Fe₂O₃ with a U, came out at 0.7 to 1.4 times their measured conductivities, but Cr₂O₃ at 3.4 times.", "The conductivity would be 33% higher without four-phonon scattering, and 3% lower in the relaxation-time approximation.", "Our own correction for the longest sound waves, which phono3py's mesh samples poorly, gives 8% of the conductivity.", "By the fitted force constants, the lowest optical mode at Γ is 60 cm⁻¹, moving the atoms mostly perpendicular to c, with 34% of its kinetic energy on As, 33% on Th and 32% on Fe; and the lowest mode of the waves that double the cell, at Z, is 32 cm⁻¹, moving the atoms mostly perpendicular to c, with 93% of its kinetic energy on Th. Under 40 cm⁻¹ the fit can be off by tens of cm⁻¹, and can hide a weak instability. A mode can be low because its atoms are heavy, so these shares needn't show which atom is held most loosely.", "A separate calculation of its harmonic spectrum, by frozen waves, found no imaginary mode at its own wavevectors.", "The remaining notes are on the crystal's structure and ground state.", "In its magnetic order, a distortion strains the crystal by up to 0.8%, which is averaged out in the structure that is given."]}, "run_times": {"this_property": ["Drawing of randomly displaced supercells: 1 s on 4 vCPUs (AMD EPYC).", "r²SCAN single point, 52 runs (spin-polarised): from 47 s (48 atoms, 18 k-points) to 7.3 min (80 atoms, 48 k-points) on 16 vCPUs, summing to 2.0 h.", "PBEsol+U single point, 5 runs (16 atoms, spin-polarised): from 11 s (24 k-points, light settings) to 34 s (147 k-points) on 4 vCPUs (AMD EPYC), summing to 89 s.", "PBEsol+U single point (16 atoms, 192 k-points, spin-polarised): 21 s on 16 vCPUs (AMD EPYC).", "PBEsol+U search for the lowest filling of the orbitals, 2 runs (16 atoms, 9 k-points, spin-polarised, light settings): 6 to 27 s each on 4 vCPUs (AMD EPYC).", "PBEsol+U relaxation (16 atoms, 64 k-points, spin-polarised, 6 steps): 13 s on 16 vCPUs (AMD EPYC).", "PBEsol+U single point with band energies, 3 runs (16 atoms, 147 k-points, spin-polarised): from 17 s (bands at 15 k-points) to 32 s (bands at 94 k-points) on 16 vCPUs (AMD EPYC), summing to 67 s.", "PBEsol+U DFPT permittivity and Born charges with their ground state (16 atoms, 147 k-points, further k-points of its own for the field's response, spin-polarised): 12 min on 16 vCPUs (AMD EPYC).", "phono3py and FourPhonon, phonon Boltzmann transport with three-phonon scattering and randomly sampled four-phonon processes, after a fit of force constants to given forces (8 atoms, 1,183 three-phonon q-points): 2.4 min on 16 vCPUs (AMD EPYC).", "Together these used 37 vCPU-hours."]}}